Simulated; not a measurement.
{"formula": "ZrPS", "space_group": "P4/nmm", "property": "plasma frequency and Fermi velocity", "method": {"name": "r²SCAN", "program": "The DFT code and BoltzTraP2 26.3.1", "known_error": "In our tests on 28 metals, its plasma frequencies missed the measured ones by 13% in the median and were mostly too high, most of all in the magnets Fe and FeSn, at 1.7 and 2.6 times the measured."}, "notes": ["BoltzTraP2 interpolated the bands from 455 irreducible k-points. The sums over the Fermi surface are at 300 K, without spin–orbit coupling. The plasma frequency is Drude's, unscreened. All electrons are taken to have one mean free path λ, which isn't calculated. Correlations that make electrons heavier are left out."], "caution": "The crystal's structure or ground state is in some doubt; see the notes after the results.", "values": {"plasma_frequency_eV": 5.01, "rms_fermi_velocity_1e5_m_per_s": 7.3, "resistivity_times_mean_free_path_1e-16_ohm_m2": 15.9, "lowest_plasma_frequency_eV": 1.79, "highest_plasma_frequency_eV": 6.0, "resistivity_times_mean_free_path_along_best_axis_1e-16_ohm_m2": 11.4, "resistivity_times_mean_free_path_along_worst_axis_1e-16_ohm_m2": 76.5}, "structure": {"origin_choice": 2, "cell": {"a": 3.616, "c": 7.819}, "sites": [["Zr", "2c", 0.25, 0.25, 0.2564], ["P", "2a", 0.75, 0.25, 0], ["S", "2c", 0.25, 0.25, 0.6257]], "relaxed_in": "r²SCAN", "starting_structure": "a calculated one from the Alexandria database"}, "ground_state": {"method": "r²SCAN", "program": "dft", "energy_above_hull_meV_per_atom": 67, "magnetic_order": "none"}, "notes_on_the_results": {"notes": ["The plasma frequency is 6.00 eV in the ab plane and 1.79 along c, with a root mean square of 5.01. On their own k-mesh, these sums have 0.31 states per eV and atom at the Fermi level.", "The resistivity times λ is 11.4 × 10⁻¹⁶ Ω m² in the ab plane and 76.5 along c, with a harmonic mean of 15.9.", "The remaining notes are on the crystal's structure and ground state.", "The crystal lies 67 meV per atom above another structure of this formula, one from Alexandria in space group Immm."]}, "run_times": {"this_property": ["r²SCAN single point with band energies, 4 runs (6 atoms, 432 k-points): from 17 s (bands at 75 k-points) to 28 s (bands at 320 k-points) on 4 vCPUs (Intel Xeon), summing to 85 s.", "r²SCAN single point with band energies (6 atoms, 432 k-points, bands at 455 k-points): 9 s on 16 vCPUs (Intel Xeon).", "BoltzTraP2, band interpolation and Boltzmann transport, 3 runs (6 atoms, 4 bands): from 6 s (75 irreducible k-points) to 8 s (455 irreducible k-points) on 4 vCPUs (AMD EPYC), summing to 20 s.", "Together these used 9.4 vCPU-minutes."]}}